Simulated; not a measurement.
{"formula": "C5H9LiO2", "space_group": "P2_1/c", "property": "band gap under pressure", "method": {"name": "r²SCAN+rVV10, from cells of slightly less and more volume with the shape and atoms relaxed, at 0 K", "program": "dft", "known_error": "In our tests of r²SCAN on nine mostly stiff crystals without moments, the gap's dE/d ln V was on average 1.0 eV from the measured one and its dE/dP 7 meV per GPa, though a soft crystal's error per GPa can be many times that."}, "notes": ["Its molecules, chains or layers are only weakly bound to one another, so the modulus, and any slope per GPa, is rough.", "The remaining notes are on the crystal's structure and ground state.", "The gap in r²SCAN+rVV10 is typically 20 to 30% too narrow, by our tests."], "caution": "Some of these results are doubtful; see the notes after them.", "values": {"gap_slope_with_pressure_meV_per_GPa": 29.0, "gap_slope_with_log_volume_eV": -0.36, "least_direct_gap_slope_with_log_volume_eV": -0.36, "hydrostatic_bulk_modulus_GPa": 12.6}, "structure": {"cell": {"a": 14.182, "b": 4.891, "c": 8.311, "beta": 96.84}, "sites": [["Li", "4e", 0.0036, 0.0998, 0.1459], ["H", "4e", 0.1488, 0.1551, 0.4063], ["H", "4e", 0.214, 0.196, 0.5954], ["H", "4e", 0.2235, 0.7984, 0.8695], ["H", "4e", 0.2825, 0.7142, 0.566], ["H", "4e", 0.3143, 0.1056, 0.291], ["H", "4e", 0.3687, 0.1414, 0.4902], ["H", "4e", 0.3898, 0.6336, 0.2802], ["H", "4e", 0.4481, 0.6897, 0.4769], ["H", "4e", 0.4754, 0.6034, 0.8143], ["C", "4e", 0.1027, 0.5948, 0.0889], ["C", "4e", 0.182, 0.0401, 0.5118], ["C", "4e", 0.2563, 0.6573, 0.9621], ["C", "4e", 0.3397, -0.0106, 0.4005], ["C", "4e", 0.4178, 0.7077, 0.8657], ["O", "4e", 0.0584, 0.047, 0.6832], ["O", "4e", 0.083, 0.6587, 0.5561]], "relaxed_in": "r²SCAN+rVV10", "starting_structure": "a measured one from the Crystallography Open Database"}, "ground_state": {"method": "r²SCAN+rVV10", "program": "dft", "energy_above_hull_meV_per_atom": 51, "band_gap_eV": 5.7, "magnetic_order": "none"}, "notes_on_the_results": {"notes": ["With 2% less and more volume (steps of 0.02 in ln V), and the shape and atoms relaxed, the pressure changes by +0.27 and −0.23 GPa, which is a bulk modulus of 12.6 GPa. Each 1% of volume changes a by 0.22%, b by 0.24% and c by 0.51%, and the angles too.", "The r²SCAN+rVV10 gap changes by +7 meV when squeezed and by −7 meV when stretched, so dE/d ln V is −0.36 eV and dE/dP is 29.0 meV per GPa.", "The gap stays direct, so the least direct gap has nearly the same slope.", "A slope of under 1 eV in the volume is within the method's error, so even its sign is unsure.", "The remaining notes are on the crystal's structure and ground state.", "Its volume ends 9% smaller and its cell's c ends 6% shorter than in the measured structure from which it began. The calculation leaves out thermal and zero-point expansion."]}, "run_times": {"this_property": ["r²SCAN+rVV10 relaxation in a fixed cell, 9 runs (68 atoms, 80 k-points): from 19 s (1 step) to 71 s (8 steps) on 16 vCPUs (AMD EPYC), summing to 6.3 min.", "r²SCAN+rVV10 single point with band energies, 3 runs (68 atoms, 18 k-points, bands at 32 k-points): 12 to 14 s each on 16 vCPUs (AMD EPYC), summing to 39 s.", "Together these used 1.9 vCPU-hours."]}}